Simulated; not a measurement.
{"property": "hyperfine couplings of a paramagnetic defect, as ESR and ENDOR would see them", "host": "3C-SiC", "formula": "SiC", "defect": "Mo on a site of Si", "symbol": "Mo_Si", "charge": 1, "spin_S": "1/2", "method": "Every coupling is calculated by DFT, and not measured, in the plane-wave PAW program VASP 6.6.1 (a patched build), with the tensors as in Szász, Hornos, Marsman and Gali (Phys. Rev. B 88, 075202). Each is under its method's name: the screened hybrid HSE06; DD-PBE0, an unscreened hybrid with a share of 1/ε∞ = 0.153 of exact exchange (with ε∞ from r²SCAN in our DFT code); the meta-GGA r²SCAN; or the GGA PBEsol. With less exact exchange a trapped carrier tends to spread further. The cell has 216 sites, on r²SCAN's lattice from our DFT code, with the Γ point alone, a cutoff of 400 eV and the PAW files C, Mo_sv_GW and Si_GW. The starting structure and the spin came from an earlier search over sites, shapes and spins, in r²SCAN and HSE06 in our DFT code. HSE06 relaxed it at that spin, aiming at forces under 0.05 eV/Å. Each method was then made self-consistent at that one structure and spin, from HSE06's orbitals. The contact term includes VASP's perturbative term for the core's polarisation at C and Mo, which VASP finds with a GGA's potential in every method. It leaves out the frozen core's polarisation at Si. The calculation is scalar-relativistic, with no spin–orbit coupling, and so has no g shift and no orbital term. It has no vibrations either. Nuclear spins, moments and abundances are from EasySpin's table, after Stone (IAEA INDC(NDS)-0658 and 0650).", "lab_check": "For transition-metal guests' own nuclei, the method missed its check against 28 measured couplings: HSE06's median error in a coupling's size was 39%, with 8 within 30%. DD-PBE0's was 39%, r²SCAN's 51% and PBEsol's 48%. Even the 16 d³ and d⁵ ions of V to Fe, which have little orbital moment, were all too small in size in HSE06, by 30 to 57%. The 5 d⁷ and d⁸ ions of Co, Ni and Cu, whose orbital term is left out, were all too large, by 15 to 216%. For nuclei other than transition-metal guests' own, the method passed its check against 73 measured couplings of 45 centres: HSE06's median error in a coupling's size was 7%, with 65 within 30%. DD-PBE0's was 7%, r²SCAN's 10% and PBEsol's 19%. HSE06's median error in 16 measured quadrupole couplings' sizes was 8%, and 58 of 71 centres had the point group of their source's model. Signs weren't checked, and many of the measured values were read from abstracts or from others' tables. Another 8 measured centres have no finished calculation.", "known_error": "In tests in HSE06 on a few centres, the largest coupling of the atom with the most spin changed by up to 7% in a cell twice as large (5 centres, in SiC, AlN, Si₃N₄ and HfO₂), by up to 3% with a higher cutoff and finer grids (9 centres), and by under 1% when relaxed further (10). In the first two of those tests, weaker couplings changed by up to 11% and 6%. All of those were at the Γ point. For five more centres in smaller cells of InGaZnO₄, In₂O₃ and ZnO, three of them at a mean-value point, the higher cutoff and finer grids changed none by over 4%. In narrower gaps the spin reaches further, and the errors are larger: for Se⁺ in Si, in PBEsol, 512 sites on a mesh changed the nearest Si's coupling by about 20%, and a weaker one by over a factor of two. Each PAW file was tested on a few small radicals or free ions, against all-electron X2C in PySCF in the same functional, with the coupling's operator by our own code. Each isotope below has VASP's error in a for the worst test with s-like spin, and for the worst with pure p or d spin, whose a comes from polarisation alone, where there was such a test. Those errors are percentages of the all-electron HSE06 value, and a positive one lies on the side away from zero. With p or d spin, much of r²SCAN's and PBEsol's difference from HSE06 in a is this error in the core's treatment, so b and the atoms' spins compare the functionals more fairly. The field gradients weren't tested in that way. Quadrupole couplings of B, Zn, Ga, Ge and In may be somewhat off. Searching 47 defects again, with three times the random moves, found a state that was over 0.1 eV lower at 5 of their 154 stable charges (3%), all in oxides.", "definitions": "Couplings are for H = S·A·I, with the state's whole spin S, and include the sign of the isotope's magnetic moment. The isotropic part a is the contact term. The axial part b is half of the dipolar principal value of largest size, so an axial tensor has a + 2b along its axis and a − b across it. At g = 2, 28.0 MHz splits a line by 1 mT. Vzz is the electric field gradient's principal value of largest size, and η is |Vxx − Vyy|/|Vzz|. In the methods other than HSE06, b and Vzz are from the principal values whose axes lie nearest to HSE06's. An atom's spin is the net spin, in electrons, of all the space that is nearer to it than to any other atom, so a vacancy's is shared among its neighbours. The parts by angular momentum are those within its PAW sphere, which misses much of a diffuse orbital and can take in some of a neighbour's. Places are in Å from the defect's middle. They and the axes are in the Cartesian frame of the primitive cell below. A small v is a vacancy.", "notes": ["Spin lies in the d shell of Mo. Except in high-spin d⁵ and octahedral d³, the missing orbital term can change its couplings by up to a factor of three, or even their sign.", "No mesh was run in this host to show the one k-point's error. In most centres in 4H-SiC a mesh moves some shell's coupling by over a tenth in PBEsol, so some here are probably as rough."], "structure_in_HSE06": {"in_words": "One Mo lies on a 4-fold site of Si, with 4 C at 1.98 Å.", "atoms_as_element_x_y_z_spin": ["Mo 0.00 0.00 0.00 0.79", "C -1.17 1.13 -1.13 0.01", "C 1.16 1.13 1.14 0.01", "C -1.17 -1.14 1.13 0.01", "C 1.16 -1.14 -1.13 0.01"]}, "spin_on_all_atoms_by_element": {"HSE06": {"C": 0.08, "Si": 0.13}, "DD-PBE0": {"C": 0.09, "Mo": 0.76, "Si": 0.14}, "r²SCAN": {"C": 0.09, "Mo": 0.77, "Si": 0.15}, "PBEsol": {"C": 0.14, "Mo": 0.7, "Si": 0.16}}, "isotopes": {"⁹⁵Mo": {"I": "5/2", "γ/2π_MHz/T": -2.788, "Q_barn": -0.022, "natural_abundance_percent": 15.92, "tests_on_radicals": {"with pure d spin": {"all_electron_a_in_HSE06_MHz": 182, "VASP's_error_percent": {"HSE06": -7, "r²SCAN": -14, "PBEsol": -7}}}}, "²⁹Si": {"I": "1/2", "γ/2π_MHz/T": -8.465, "natural_abundance_percent": 4.6832, "tests_on_radicals": {"with s-like spin": {"all_electron_a_in_HSE06_MHz": -416, "VASP's_error_percent": {"HSE06": 1, "r²SCAN": -5, "PBEsol": 2}}, "with pure p spin": {"all_electron_a_in_HSE06_MHz": -145, "VASP's_error_percent": {"HSE06": 3, "r²SCAN": -15, "PBEsol": 8}}, "VASP's_error_in_b_in_HSE06_percent": -1}}, "¹³C": {"I": "1/2", "γ/2π_MHz/T": 10.708, "natural_abundance_percent": 1.07, "tests_on_radicals": {"with s-like spin": {"all_electron_a_in_HSE06_MHz": 288, "VASP's_error_percent": {"HSE06": 1, "r²SCAN": 9, "PBEsol": 5}}, "with pure p spin": {"all_electron_a_in_HSE06_MHz": 83.2, "VASP's_error_percent": {"HSE06": 5, "r²SCAN": 40, "PBEsol": 19}}, "VASP's_error_in_b_in_HSE06_percent": 3}}}, "about_the_shells": "No symmetry was imposed on the runs. The approximate point group has those of the crystal's operations that keep the nearby atoms within 0.07 Å (0.2 Å in a flexible network, if its bonds match), and the main spins and their couplings within 15%, in HSE06 or on a mesh if one was run. Spins and tensors are averaged over it, since the supercell and its k-point often have less symmetry than the defect. Where they split like nuclei by more than that, the group found is too low. A shell is the nuclei of one element that lie about as far from the defect's middle and whose principal values match within about 5% of the largest, by symmetry or by chance. Its values are their mean, and its place, neighbours and axis are those of one of them. Only the defect's own atoms, those with the most spin and the most strongly coupled are given, and none that lies nearly as close to the defect's image in the next cell. The values are for one frozen structure, whose spin can be gathered on fewer atoms than ESR finds. A real centre that hops or tunnels between like distortions shows their average, and one on another of the host's sites may differ.", "approximate_point_group": "D2d", "shells": [{"nucleus": "⁹⁵Mo", "count": 1, "role": "the defect's own and the one with the most spin in HSE06", "place_Å": "0.00 0.00 0.00", "neighbours": "4 C at 1.98 Å", "spin_on_each_atom": {"HSE06": 0.787, "DD-PBE0": 0.764, "r²SCAN": 0.768, "PBEsol": 0.7}, "spin_in_its_sphere_in_HSE06": {"s": 0.005, "p": -0.004, "d": 0.698}, "isotropic_a_MHz": {"DD-PBE0": 53.2, "r²SCAN": 56.1}, "core's_part_of_a_in_HSE06_MHz": 15.7, "axial_b_MHz": {"HSE06": 27.6, "DD-PBE0": 27.0, "r²SCAN": 23.6, "PBEsol": 25.7}, "principal_values_in_HSE06_MHz": [111, 27.9, 27.9], "axis_of_b_in_HSE06": "1.00 0.00 0.00", "quadrupole_coupling_eQVzz/h_MHz": {"HSE06": -5.47, "DD-PBE0": -5.33, "r²SCAN": -4.93, "PBEsol": -4.97}, "η_in_HSE06": 0.0}, {"nucleus": "²⁹Si", "count": 8, "place_Å": "2.21 0.01 -2.21", "from_the_nearest_atom_with_the_most_spin_Å": 3.13, "neighbours": "4 C at 1.87 to 1.90 Å", "spin_on_each_atom": {"HSE06": 0.015, "DD-PBE0": 0.015, "r²SCAN": 0.016, "PBEsol": 0.017}, "spin_in_its_sphere_in_HSE06": {"s": 0.004, "p": 0.008, "d": 0.001}, "isotropic_a_MHz": {"DD-PBE0": -38.5, "r²SCAN": -41.6}, "axial_b_MHz": {"HSE06": -2.75, "DD-PBE0": -2.79, "r²SCAN": -2.81, "PBEsol": -2.83}, "principal_values_in_HSE06_MHz": [-42.6, -34.5, -34.2], "axis_of_b_in_HSE06": "0.66 0.56 -0.51"}, {"nucleus": "¹³C", "count": 4, "place_Å": "1.16 1.13 1.14", "from_the_nearest_atom_with_the_most_spin_Å": 1.98, "neighbours": "3 Si at 1.89 to 1.91 Å and 1 Mo at 1.98 Å", "spin_on_each_atom": {"HSE06": 0.014, "DD-PBE0": 0.017, "r²SCAN": 0.017, "PBEsol": 0.025}, "spin_in_its_sphere_in_HSE06": {"s": -0.002, "p": -0.009}, "isotropic_a_MHz": {"DD-PBE0": -13.5, "r²SCAN": -11.2}, "core's_part_of_a_in_HSE06_MHz": 1.48, "axial_b_MHz": {"HSE06": 1.85, "DD-PBE0": 1.82, "r²SCAN": 1.77, "PBEsol": 1.79}, "principal_values_in_HSE06_MHz": [-17.7, -15.0, -10.8], "axis_of_b_in_HSE06": "0.00 0.71 -0.71"}, {"nucleus": "¹³C", "count": 8, "place_Å": "3.28 -1.09 -3.28", "from_the_nearest_atom_with_the_most_spin_Å": 4.77, "neighbours": "4 Si at 1.87 to 1.89 Å", "spin_on_each_atom": {"HSE06": 0.003, "DD-PBE0": 0.003, "r²SCAN": 0.003, "PBEsol": 0.004}, "spin_in_its_sphere_in_HSE06": {"p": 0.001}, "isotropic_a_MHz": {"DD-PBE0": 2.96, "r²SCAN": 3.41}, "core's_part_of_a_in_HSE06_MHz": -0.17, "axial_b_MHz": {"HSE06": 0.38, "DD-PBE0": 0.39, "r²SCAN": 0.41, "PBEsol": 0.43}, "principal_values_in_HSE06_MHz": [3.45, 2.34, 2.3], "axis_of_b_in_HSE06": "0.75 -0.13 -0.65"}, {"nucleus": "²⁹Si", "count": 8, "place_Å": "-4.37 4.36 0.00", "from_the_nearest_atom_with_the_most_spin_Å": 6.18, "neighbours": "4 C at 1.88 to 1.89 Å", "spin_on_each_atom": {"HSE06": 0.001, "DD-PBE0": 0.001, "r²SCAN": 0.001, "PBEsol": 0.002}, "isotropic_a_MHz": {"DD-PBE0": -1.77, "r²SCAN": -1.96}, "axial_b_MHz": {"HSE06": -0.13, "DD-PBE0": -0.14, "r²SCAN": -0.15, "PBEsol": -0.18}, "principal_values_in_HSE06_MHz": [-1.86, -1.47, -1.46], "axis_of_b_in_HSE06": "-0.44 0.61 0.66"}, {"nucleus": "²⁹Si", "count": 4, "place_Å": "0.00 0.00 -4.36", "from_the_nearest_atom_with_the_most_spin_Å": 4.36, "neighbours": "4 C at 1.88 to 1.89 Å", "spin_on_each_atom": {"HSE06": 0.0, "DD-PBE0": 0.0, "r²SCAN": 0.0, "PBEsol": 0.0}, "isotropic_a_MHz": {"DD-PBE0": -1.22, "r²SCAN": -1.43}, "axial_b_MHz": {"HSE06": -0.21, "DD-PBE0": -0.21, "r²SCAN": -0.21, "PBEsol": -0.2}, "principal_values_in_HSE06_MHz": [-1.53, -0.92, -0.9], "axis_of_b_in_HSE06": "0.00 0.00 1.00"}, {"nucleus": "²⁹Si", "count": 8, "place_Å": "2.18 2.18 4.36", "from_the_nearest_atom_with_the_most_spin_Å": 5.34, "neighbours": "4 C at 1.88 to 1.89 Å", "spin_on_each_atom": {"HSE06": 0.0, "DD-PBE0": 0.0, "r²SCAN": 0.0, "PBEsol": 0.001}, "isotropic_a_MHz": {"DD-PBE0": -1.47, "r²SCAN": -1.66, "PBEsol": -2.0}, "axial_b_MHz": {"HSE06": -0.11, "DD-PBE0": -0.11, "r²SCAN": -0.1, "PBEsol": -0.1}, "principal_values_in_HSE06_MHz": [-1.53, -1.24, -1.18], "axis_of_b_in_HSE06": "0.31 0.26 0.91"}, {"nucleus": "¹³C", "count": 4, "place_Å": "-3.28 1.09 1.10", "from_the_nearest_atom_with_the_most_spin_Å": 3.63, "neighbours": "4 Si at 1.88 to 1.89 Å", "spin_on_each_atom": {"HSE06": 0.0, "DD-PBE0": 0.0, "r²SCAN": -0.001, "PBEsol": 0.0}, "spin_in_its_sphere_in_HSE06": {"p": -0.001}, "isotropic_a_MHz": {"r²SCAN": -1.15}, "core's_part_of_a_in_HSE06_MHz": 0.1, "axial_b_MHz": {"HSE06": 0.24, "DD-PBE0": 0.23, "r²SCAN": 0.17, "PBEsol": 0.2}, "principal_values_in_HSE06_MHz": [-1.1, -0.94, -0.29], "axis_of_b_in_HSE06": "0.94 -0.24 -0.24"}], "agreement_between_methods": {"about": "Each is against HSE06. The overlap is 1 − Σ|s − s′|/Σ(|s| + |s′|) over all atoms, and is 1 where their spins are the same. The counts and the mean are over the shells above that have a principal value of 5 MHz or more in HSE06, and the mean is of the changes' sizes, in the principal value whose axis lies nearest to that of HSE06's largest.", "DD-PBE0": {"overlap_of_the_atoms'_spins": 0.98, "shells_with_the_same_sign_of_a": "3 of 3", "same_strongest_shell": true, "mean_change_in_the_largest_principal_value_percent": 4}, "r²SCAN": {"overlap_of_the_atoms'_spins": 0.97, "shells_with_the_same_sign_of_a": "3 of 3", "same_strongest_shell": true, "mean_change_in_the_largest_principal_value_percent": 11}, "PBEsol": {"overlap_of_the_atoms'_spins": 0.91, "shells_with_the_same_sign_of_a": "3 of 3", "same_strongest_shell": true, "mean_change_in_the_largest_principal_value_percent": 16}}, "host_crystal": {"space_group": "F-43m", "primitive_cell_Å": ["2.1783 -2.1783 0.0000", "-2.1783 0.0000 -2.1783", "2.1783 2.1783 0.0000"], "supercell_matrix": [[-3, 0, 3], [-3, 0, -3], [-3, -6, -3]], "nearest_image_Å": 13.1}, "run_times": ["a rough start in PBEsol or PBEsol+U, an HSE06 relaxation, and the couplings in HSE06 and then in the three other methods, in VASP (216 atoms): 8,859 s on 16 vCPUs (AMD EPYC)."]}